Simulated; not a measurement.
{"formula": "Na5Fe3F14", "space_group": "P2_1/c", "property": "electric field gradients and quadrupole couplings", "method": {"name": "r²SCAN+U (U = 2.5 eV on Fe)", "program": "dft", "known_error": "In our tests on 74 crystals, none a known magnet or with a U, 83 quadrupole couplings lay typically 10% from the measured ones, but small ones can be far off, and in four salts with nearly degenerate d orbitals Fe's Mössbauer splittings were mostly 1.6 to 3 times too large."}, "notes": ["The gradients are for atoms at rest. Vzz is the tensor's principal value of largest size. A coupling is the size of eQVzz/h, for the isotope's tabulated quadrupole moment Q (Stone, IAEA, INDC(NDS)-0833, 2021). A site's number counts its element's sites in the structure's order.", "The gradients are those of the magnetic state, whose order, uneven filling of the orbitals or slight distortion can give a site a gradient or an asymmetry that the structure's symmetry forbids. Where it makes a site's atoms differ, the largest is given. An NQR line leaves out the hyperfine field of that order, which would split it.", "The remaining notes are on the crystal's structure and ground state.", "In our tests on five chlorides and bromides, the gap in r²SCAN with a U was up to 1.5 eV too narrow. We have tested no fluoride, whose gap may be several eV too narrow.", "r²SCAN+U can choose the wrong magnetic order, or give one to a crystal that really has none."], "caution": "The crystal's structure or ground state is in some doubt; see the notes after the results.", "values": {"sites": {"Na1": {"Vzz_1e21_V_per_m2": 1.16, "asymmetry": 0.49, "Vzz_axis": "at 87° to its shortest bond (to F)", "isotope": "23Na", "quadrupole_coupling_size_MHz": 2.91, "highest_NQR_line_MHz": 1.51}, "Na2": {"Vzz_1e21_V_per_m2": 1.01, "asymmetry": 0.25, "Vzz_axis": "at 81° to its shortest bond (to F)", "isotope": "23Na", "quadrupole_coupling_size_MHz": 2.55, "highest_NQR_line_MHz": 1.29}, "Na3": {"Vzz_1e21_V_per_m2": 1.17, "asymmetry": 0.53, "Vzz_axis": "at 81° to its shortest bond (to F)", "isotope": "23Na", "quadrupole_coupling_size_MHz": 2.95, "highest_NQR_line_MHz": 1.54}, "Fe1": {"Vzz_1e21_V_per_m2": 5.46, "asymmetry": 0.52}, "Fe2": {"Vzz_1e21_V_per_m2": 4.76, "asymmetry": 0.5}, "Fe3": {"Vzz_1e21_V_per_m2": -4.99, "asymmetry": 0.44}, "F1": {"Vzz_1e21_V_per_m2": 6.44, "asymmetry": 0.28}, "F2": {"Vzz_1e21_V_per_m2": 6.15, "asymmetry": 0.15}, "F3": {"Vzz_1e21_V_per_m2": 6.29, "asymmetry": 0.23}, "F4": {"Vzz_1e21_V_per_m2": 9.08, "asymmetry": 0.15}, "F5": {"Vzz_1e21_V_per_m2": 5.87, "asymmetry": 0.18}, "F6": {"Vzz_1e21_V_per_m2": 6.84, "asymmetry": 0.16}, "F7": {"Vzz_1e21_V_per_m2": 8.67, "asymmetry": 0.42}}}, "structure": {"cell": {"a": 7.385, "b": 7.293, "c": 12.623, "beta": 124.91}, "sites": [["Na", "2a", 0, 0, 0], ["Na", "4e", 0.0086, 0.2403, 0.735], ["Na", "4e", 0.4942, 0.6913, 0.2517], ["Fe", "2b", 0.5, 0, 0], ["Fe", "2c", 0, 0, 0.5], ["Fe", "2d", 0.5, 0, 0.5], ["F", "4e", 0.1145, 0.6557, 0.1479], ["F", "4e", 0.1455, 0.2138, 0.6063], ["F", "4e", 0.1811, 0.005, 0.8832], ["F", "4e", 0.2525, 0.5789, 0.0007], ["F", "4e", 0.3052, 0.0601, 0.3224], ["F", "4e", 0.4556, 0.5688, 0.6308], ["F", "4e", 0.4927, 0.2524, 0.0551]], "relaxed_in": "r²SCAN+U (U = 2.5 eV on Fe)", "starting_structure": "a measured one from the Crystallography Open Database"}, "ground_state": {"method": "r²SCAN+U", "program": "dft", "energy_above_hull_meV_per_atom": 9, "magnetic_order": "ferrimagnetic", "kind_of_order_is_decided_in_this_method": false}, "notes_on_the_results": {"notes": ["The remaining notes are on the crystal's structure and ground state.", "The magnetic order is undecided, since the lowest states are too close to rank with confidence."]}, "run_times": {"this_property": ["r²SCAN+U single point with electric field gradients (44 atoms, 72 k-points, spin-polarised): 1.8 min on 16 vCPUs (Intel Xeon)."]}}